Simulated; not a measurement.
{"formula": "KTl4F5", "space_group": "I4/m", "property": "refractive index and optical absorption", "method": {"name": "r²SCAN by independent particles, moved to HSE06's gap, without excitons, local fields, phonons or spin–orbit coupling", "program": "dft", "known_error": "In our tests on 54 crystals with direct gaps over 1.2 eV, it missed the refractive index measured below the gap by 3% on average, while Abbe numbers were about a quarter too high, and absorption near the edge was often only half the measured."}, "notes": ["The onsets share the error of HSE06's gap. In our tests on 150 semiconductors to which it gave 1 to 4 eV, HSE06 missed the measured gap by 0.3 eV on average, and was up to about 1 eV too narrow in ionic ones.", "In our tests on five halides of Tl or Pb, HSE06's gap with the coupling was 0.4 to 1.0 eV narrower than the measured one.", "The remaining notes are on the crystal's structure and ground state.", "Without spin–orbit coupling, the gap in r²SCAN of a halide of Tl or Pb is typically about 10% too narrow.", "With spin–orbit coupling a gap in r²SCAN is usually too narrow, so it needn't be nearer the real one than the gap without."], "caution": "Some of these results are doubtful; see the notes after them.", "structure": {"cell": {"a": 9.09, "c": 5.169}, "sites": [["K", "2a", 0, 0, 0], ["Tl", "8h", 0.2038, 0.4114, 0], ["F", "2b", 0, 0, 0.5], ["F", "8h", 0.1456, 0.7548, 0]], "relaxed_in": "r²SCAN", "starting_structure": "a calculated one from the Alexandria database"}, "values": {"refractive_index_at_long_wavelengths": 1.94, "electronic_permittivity": 3.75, "refractive_index_at_589_nm": 2.01, "refractive_index_at_589_nm_by_polarisation": {"across c": 2.01, "along c": 2.02}, "birefringence_at_long_wavelengths": 0.017, "birefringence_at_589_nm": 0.017, "abbe_number": 17, "onset_of_direct_absorption_at_1_per_μm_eV": 4.15, "onset_above_band_gap_eV": 0.22, "onset_of_direct_absorption_at_10_per_μm_eV": 4.22, "direct_absorption_at_589_nm_per_μm": 0, "efficiency_of_an_ideal_solar_cell_0.5_μm_thick_by_direct_absorption_percent": 0.0}, "ground_state": {"method": "r²SCAN", "program": "dft", "energy_above_hull_meV_per_atom": 37, "magnetic_order": "none"}, "notes_on_the_results": {"notes": ["Every transition is moved up by 0.61 eV, which makes the least direct gap 4.15 eV, as in HSE06. The band gap in HSE06 is 3.92 eV, and without phonons nothing is absorbed between the two.", "The transition across r²SCAN's least direct gap, at Γ, is allowed: its Kane energy 2|p|²/m is 2.76 eV, as a mean over polarisations (4.1 across c and 0.00 along c). That is summed over the 2 transitions within about 0.03 eV of the lowest.", "The polarisations' onsets lie close together: their spread, from where one reaches 1 per μm to where all do, is 0.04 eV.", "Up to 11 eV, the mean ε₂, smoothed by 0.1 eV, has peaks of 4.5 at 5.7 eV and 3.1 at 7.9 eV.", "Spin–orbit coupling, which is left out, narrows the least direct gap by 0.16 eV, and may move the onsets by as much."]}, "run_times": {"this_property": ["HSE06 single point with band energies (10 atoms, 24 k-points, bands at 5 k-points): 7 s on 16 vCPUs (Intel Xeon).", "r²SCAN single point with independent-particle optics (10 atoms, 81 k-points, 89 bands, k·p interpolation between the k-points): 22 s on 4 vCPUs (Intel Xeon).", "r²SCAN single point with independent-particle optics (10 atoms, 81 k-points, 1 k-point for the optics, 22 empty bands): 11 s on 4 vCPUs (Intel Xeon).", "Together these used 4.1 vCPU-minutes."]}}